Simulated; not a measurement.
{"formula": "SrSc(PO4)2", "space_group": "C2/m", "property": "relaxed structure and formation energy", "method": {"name": "r²SCAN", "program": "dft", "known_error": "On oxides and halides in our tests, it missed measured formation enthalpies by 0.07 eV per atom and volumes by 1% on average. Its competing phases and elements may have used any of our builds. Put on one zero, their energies agreed within 0.13 meV per atom in nine of ten, but about one magnetic run in fifty ended in another state."}, "notes": ["A learned potential took the relaxation's first steps, and DFT finished it. No distortion of lower symmetry was looked for, except any that an order of spins or orbitals brings, so the crystal may be unstable against one.", "The hull is built from a list of measured and predicted phases of these elements, in the same method. Most of those were relaxed by a learned potential and then loosely by DFT, which in a few left the potential's cell as it was.", "In our tests the cohesive energies of 22 transition metals missed by 0.4 eV per atom on average, and a compound carries its elements' errors in proportion.", "A label such as O1 counts that element's sites, in the structure's order.", "Our list of phases has no other structure of this formula, so none was compared.", "Where the moments lie on non-metals, the gap in r²SCAN can be far narrower than a hybrid functional's.", "r²SCAN can choose the wrong magnetic order, or give one to a crystal that really has none."], "caution": "Some of these results are doubtful; see the notes after them.", "values": {"formation_energy_eV_per_atom": -2.864, "energy_above_hull_meV_per_atom": 105, "cohesive_energy_eV_per_atom": 5.81, "band_gap_eV": 0.79, "gap_is_direct": false, "least_direct_gap_eV": 1.11, "density_g_per_cm3": 3.24, "volume_Å3_per_atom": 13.79, "magnetic_order": "ferromagnetic", "kind_of_order_is_decided_in_this_method": false, "net_moment_μB_per_formula_unit": 1.0, "dimensions_of_bonding": 3, "is_polar": false, "nearest_neighbours_Å": {"P–O": 1.52, "Sc–O": 2.07, "Sr–O": 2.63}, "neighbours": {"Sr": "12 O (10 at 2.63 to 2.87 and 2 at 3.43 Å)", "Sc": "6 O (4 at 2.07 and 2 at 2.10 Å) [ScO₆ octahedron, angles 83 to 97°]", "P": "4 O (2 at 1.52, 1 at 1.53 and 1 at 1.57 Å)", "O1": "1 P at 1.53 Å, 1 Sc at 2.10 Å (P–O–Sc 143°) and 1 Sr at 2.63 Å", "O2": "1 P at 1.57 Å and 3 Sr (2 at 2.87 and 1 at 3.43 Å)", "O3": "1 P at 1.52 Å, 1 Sc at 2.07 Å (P–O–Sc 163°) and 1 Sr at 2.68 Å"}, "shortest_distances_of_other_pairs_Å": {"Sr–P": 3.37, "Sr–Sc": 3.46}, "lowest_mixture_of_other_formulas": [{"formula": "ScPO4", "space_group": "I4_1/amd", "share_of_atoms": 0.5, "formation_energy_eV_per_atom": -3.164, "structure_is_from": "the Materials Project"}, {"formula": "Sr2P2O7", "space_group": "Pnma", "share_of_atoms": 0.458, "formation_energy_eV_per_atom": -3.023, "structure_is_from": "the Materials Project"}, {"formula": "O2", "space_group": "C2/m", "share_of_atoms": 0.042, "formation_energy_eV_per_atom": -0.028, "structure_is_from": "the Materials Project"}], "energy_above_that_mixture_meV_per_atom": 105}, "structure": {"cell": {"a": 9.138, "b": 5.258, "c": 6.921, "beta": 95.52}, "sites": [["Sr", "2a", 0, 0, 0], ["Sc", "2c", 0, 0, 0.5], ["P", "4i", 0.3428, 0, 0.7553], ["O", "4i", 0.1751, 0, 0.7205], ["O", "4i", 0.3744, 0, 0.9829], ["O", "8j", 0.0914, 0.2592, 0.3222]], "relaxed_in": "r²SCAN", "before_relaxation": {"source": "a calculated one from the Alexandria database", "space_group": "P-3m1", "cell": {"a": 5.289, "c": 7.13}, "sites": [["Sr", "1a", 0, 0, 0], ["Sc", "1b", 0, 0, 0.5], ["P", "2d", "1/3", "2/3", 0.2413], ["O", "2d", "1/3", "2/3", 0.0245], ["O", "6i", 0.1738, 0.8262, 0.3114]]}}, "notes_on_the_results": {"notes": ["The crystal's relaxation began in space group P-3m1 with 12 atoms in the primitive cell, and didn't keep that symmetry.", "Through its 12 O, Sr shares faces with 2 Sc, and edges with 6 Sr and 6 P. Through its 6 O, Sc shares faces with 2 Sr, and corners with 6 P. Through its 4 O, P shares edges with 3 Sr, and corners with 3 Sc.", "The formation energy is relative to fcc Sr (ferromagnetic in r²SCAN, unlike the real metal; the moments lower that metal by about 8 meV per Sr atom), hcp Sc (ferromagnetic in r²SCAN, unlike the real metal; the moments lower that metal by about 40 meV per Sc atom), black P (measured enthalpies usually start from red P or else from white P, which lies higher) and O₂ molecules.", "The magnetic order is undecided, since the lowest states are too close to rank with confidence.", "The gap depends on the order: in r²SCAN and on the same k-points, another state, with opposed spins and no net moment, has a gap that is 0.18 eV wider.", "The band gap is indirect, from Γ to the zone-boundary point k = (1, 0, −0.5). Both edges of the gap belong to the minority spin. The least direct gap within one spin lies at the zone-boundary point k = (0, 0, 0.5). Here k is in the reciprocal axes of the conventional cell."]}, "run_times": {"relaxation_and_ground_state": ["The learned potential PET-MAD, first guess at the structure, which DFT may not use (12 atoms): 16 s on 4 vCPUs (AMD EPYC).", "r²SCAN single point, 5 runs (12 atoms): from 8 s (144 k-points, light settings) to 24 s (192 k-points, spin-polarised, light settings) on 4 vCPUs (Intel Xeon), summing to 89 s.", "r²SCAN single point, 14 runs (spin-polarised): from 5 s (24 atoms, 72 k-points, light settings) to 3.9 min (48 atoms, 288 k-points) on 16 vCPUs, summing to 11 min.", "r²SCAN relaxation, 5 runs: from 10 s (12 atoms, 288 k-points, 6 steps) to 4.4 min (48 atoms, 60 k-points, spin-polarised, 15 steps) on 16 vCPUs (Intel Xeon), summing to 6.8 min.", "r²SCAN single point with band energies, 3 runs (12 atoms, 240 k-points, spin-polarised): from 11 s (bands at 20 k-points) to 37 s (bands at 219 k-points) on 16 vCPUs (Intel Xeon), summing to 62 s.", "Together these used 5.1 vCPU-hours."]}}